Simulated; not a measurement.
{"formula": "Ba5P9", "space_group": "Fdd2", "property": "surface energy and work function", "of": {"face": "(0 1 0)", "termination": "Ba, with 2 P at 0.66 Å beneath it as cut"}, "method": {"name": "r²SCAN+rVV10 on a slab", "program": "dft", "known_error": "In our r²SCAN tests, work functions were 0.2 eV too low on average and up to 0.7 (37 faces of 16 crystals), and five elements' mean surface energies within 21% of measurement; compounds' are untested."}, "notes": ["The surface stress is rough: in our test on one face of a metal, it went from 0.8 to 1.9 N/m with the mesh and the thickness.", "The slab is bare and stoichiometric. A learned potential (PET-OMat) chose its cut and starting positions, from which r²SCAN+rVV10 relaxed it. A reconstruction may have been missed, and no other thickness was tried."], "structure": {"cell": {"a": 15.687, "b": 18.969, "c": 10.256}, "sites": [["Ba", "8a", 0, 0, 0], ["Ba", "16b", 0.0125, 0.1828, 0.7677], ["Ba", "16b", 0.0155, 0.1088, 0.3641], ["P", "8a", 0, 0, 0.6165], ["P", "16b", 0.04, 0.3238, 0.5917], ["P", "16b", 0.0979, 0.1754, 0.0594], ["P", "16b", 0.1058, 0.2394, 0.491], ["P", "16b", 0.1145, 0.0284, 0.73]], "relaxed_in": "r²SCAN+rVV10", "starting_structure": "a measured one from the Crystallography Open Database", "slab": {"atoms": 56, "thickness_A": 19.0, "surface_cell": {"a": 9.37, "b": 9.37, "gamma": 113.6}}}, "values": {"surface_energy_J_per_m2": 0.65, "work_function_eV": 2.35, "tensile_surface_stress_averaged_over_directions_N_per_m": 0.6, "outer_atoms_move_out_from_slab_middle_A": {"Ba": -0.31}}, "ground_state": {"method": "r²SCAN+rVV10", "program": "dft", "energy_above_hull_meV_per_atom": 0, "magnetic_order": "none"}, "notes_on_the_results": {"notes": ["The cut breaks 19.9 Ba–P (3.14 to 3.71 Å) bonds per nm², besides 2.5 Ba–P (3.80 Å) contacts, for the two new faces together."]}, "run_times": {"this_property": ["The learned potential PET-OMat, first guess at the structure, which DFT may not use (28 atoms): 13 s on 4 vCPUs (Intel Xeon).", "The learned potential PET-OMat, screening and relaxations of candidate slabs, 3 runs (at most 112 atoms): from 2.2 min (1 face) to 8.9 min (13 faces) on 16 vCPUs, summing to 16 min.", "r²SCAN+rVV10 relaxation in a fixed cell, 4 runs (56 atoms, 16 k-points, cell with vacuum): from 83 s to 2.5 min (both of those: 7 steps) on 16 vCPUs, summing to 7.3 min.", "r²SCAN+rVV10 single point, 7 runs: from 50 s (28 atoms, 252 k-points) to 2.9 min (56 atoms, 36 k-points, cell with vacuum) on 16 vCPUs, summing to 14 min.", "Together these used 9.9 vCPU-hours.", "These runs were for 4 cuts of its faces together."]}}